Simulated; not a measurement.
{"formula": "K3Ce3ThSe8", "space_group": "R-3m", "property": "Bader charges", "method": {"name": "r²SCAN+rVV10, with Bader's analysis of the density", "program": "our DFT code", "known_error": "In our tests on over 100 crystals, our DFT code's and VASP's mean charges of an element differed by 0.01 e in the median, and by about 0.3 e at most, in perchlorates, where our DFT code's match a calculation with all the electrons."}, "notes": ["A Bader charge is not an oxidation state: in a salt it's usually smaller, and in an alloy it also counts how the atoms share the space.", "Our own script averages the atoms' charges, and gives any maximum of the density on a bond between two like atoms of a non-metal or metalloid to those atoms.", "The values leave out spin–orbit coupling.", "The remaining notes are on the crystal's structure and ground state.", "r²SCAN leaves the 4f electron of trivalent Ce at the Fermi level, which can make an insulator a metal. A partly filled 4f shell has several states in r²SCAN, and a calculation can end in one that is up to 0.1 eV per atom above the lowest.", "r²SCAN+rVV10 can choose the wrong magnetic order, or give one to a crystal that really has none."], "caution": "The crystal's structure or ground state is in some doubt; see the notes after the results.", "values": {"mean_charges_e": {"K": 0.81, "Ce": 1.82, "Th": 2.24, "Se": -1.27}, "mean_basin_volumes_Å3": {"K": 22.2, "Ce": 21.6, "Th": 22.1, "Se": 41.5}}, "structure": {"cell": {"a": 8.694, "c": 22.773}, "sites": [["K", "9d", 0.5, 0, 0.5], ["Ce", "9e", 0.5, 0, 0], ["Th", "3a", 0, 0, 0], ["Se", "6c", 0, 0, 0.2624], ["Se", "18h", 0.1631, 0.8369, 0.0695]], "relaxed_in": "r²SCAN+rVV10", "starting_structure": "a calculated one from the Alexandria database"}, "ground_state": {"method": "r²SCAN+rVV10", "program": "our DFT code", "energy_above_hull_meV_per_atom": 24, "magnetic_order": "ferrimagnetic", "kind_of_order_is_decided_in_this_method": false}, "notes_on_the_results": {"notes": ["The basins leave out 2% of the cell, where the density is under 0.001 electrons per bohr³.", "The remaining notes are on the crystal's structure and ground state.", "The magnetic order is undecided, since the lowest states are too close to rank with confidence.", "Beside the open 4f shell of trivalent Ce, the gap in r²SCAN+rVV10 usually opens at the 4f levels, and one of this size was typically a third of HSE06's in our tests."]}, "run_times": {"this_property": ["Our DFT code, r²SCAN+rVV10 single point with Bader charges (15 atoms, 108 k-points, spin-polarised): 3.3 min on 16 vCPUs (Intel Xeon)."]}}